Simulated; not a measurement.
{"title": "The resistivity that dilute N adds to Al4Ca", "method": "Plane-wave PAW DFT in our DFT code, at 570 eV with a Fermi–Dirac smearing of 0.1 eV. In a small cell of 80 sites, r²SCAN relaxed each defect from one or more shaken starts with no symmetry, and the lowest end was searched for lower electronic and magnetic states in each functional but LAK, which is run without spin, and only where r²SCAN finds no moment. A moment that gains under 0.01 eV is dropped. That form, and up to two within 0.2 eV of it, were then relaxed with their symmetry held in a large cell of 180 sites at the crystal's own lattice, which chose between them. The resistivity is that of a lone defect in the infinite metal, to all orders in the large cell's self-consistent potential (on 3×3×3 k-points), and is averaged over its equivalent sites and orientations. One at.% is one defect for each 100 of the crystal's atoms. At the Al site 4e, a separate search in that small cell began with the guest in holes beside the empty site, or in the place of an unlike neighbour that had moved onto it. A few of its lowest new ends were further starts, and were ranked in the large cell too. One is taken if it's lower by about 0.02 eV or more. PBEsol, RPBE and LAK take the same structure, scaled to their own volume of the crystal. It's the cold, dilute limit, with no phonons, clusters or Kondo effect, and with no spin–orbit coupling unless that is named.", "our tests": "In our r²SCAN tests on about ten symmetric defects in six good metals, a denser mesh or a smearing of 0.04 eV changed the resistivity by at most 2%, and a cell of half the size by at most 4% (or 5% for one very weak scatterer). On 28 impurities' places, about twice as many fresh starts of the same kinds found nothing lower by more than about 0.01 eV, but other kinds of start often did. The functionals' spread is no bound on the error. Every guest between the sites also had a separate search, which began with it in a host atom's place. That found a lower form for about one in twelve, all in compounds, and their records give that form or tell of it. About half of all the guests between the sites also had a wider search in VASP, which led to a form lower than ours for about 4% of them, so some of the rest probably have one too. Where H, B, C, N, O, F, P, S, Cl or Ar stands for a host atom, it was also searched from farther off that site. That found a lower form or pair at about one site in five, as their records say. Other guests had that search only in a few roomy hosts. About 600 of the searched sites also had a wider search in VASP, which led to a still lower form or pair at about 4% of them, so some of the rest probably have one too.", "lab check": "This method passed its lab check on elemental metals. The main method differed from the measured residual resistivities of 67 solutes and vacancies, in 12 elemental metals, by 30% on average, where our limit for passing is 35%. The 6 vacancies were off by a factor of 1.6 on average (5 too high), and the 12 solutes in cobalt by a factor of 1.6 on average (11 too low). The worst was a magnetic solute, too low by a factor of 4.9 in r²SCAN, but within a quarter in three other functionals. The main method differed from 6 less certain values, among them Ru's only two, by a factor of 2.3 on average. We found no measurement for Rh, Ir or a compound.", "host": {"formula": "Al4Ca", "structure": "space group I4/mmm", "space group": "I4/mmm (139)", "a, b and c in r²SCAN, Å": [4.331, 4.331, 11.203]}, "defects": [{"defect": "N between the sites", "the added resistivity in the dilute limit, in µΩ·cm per at.%, as a mean over directions": {"r²SCAN": 32.6, "PBEsol": 27.6, "RPBE": 30.9, "LAK": 33.8}, "the methods' range, as % of their mean": 20, "that resistivity along each axis, in r²SCAN": {"a": 18.0, "c": 61.9}, "that resistivity from the small cell, in r²SCAN": {"relaxed": 33.0}, "the relaxed defect, in r²SCAN": {"nearest atoms' distances from it, Å (and those of their sites in the perfect crystal)": ["1 Al at 1.88 (1.58)", "2 Al at 1.91 (2.17)"], "largest move of a host atom, Å": 0.3, "swelling of the crystal at a fixed number of sites, Å³, from the stress": 3.9}, "search": {"starts": 7, "of which ended in this form": 2, "next lowest ends, in r²SCAN": [{"eV higher, in the small cell": 0.29, "nearest atoms": {"Al": 3}, "shortest distance, Å": 1.82}, {"eV higher, in the small cell": 0.39, "nearest atoms": {"Al": 4}, "shortest distance, Å": 1.88}, {"eV higher, in the small cell": 0.82, "nearest atoms": {"Al": 2}, "shortest distance, Å": 1.77}]}}, {"defect": "N beside a vacancy on the Ca site", "the added resistivity in the dilute limit, in µΩ·cm per at.%, as a mean over directions": {"r²SCAN": 41.4, "PBEsol": 34.8, "RPBE": 38.2, "LAK": 43.1}, "the methods' range, as % of their mean": 21, "that resistivity along each axis, in r²SCAN": {"a": 22.8, "c": 78.7}, "that resistivity from the small cell, in r²SCAN": {"relaxed": 42.5, "with the host's atoms left on their sites": 44.8}, "the relaxed defect, in r²SCAN": {"nearest atoms' distances from it, Å (and those of their sites in the perfect crystal)": ["1 Al at 1.85 (1.51)", "2 Al at 1.86 (2.17)"], "largest move of a host atom, Å": 0.39, "distance from the site's middle, Å": 2.69, "swelling of the crystal at a fixed number of sites, Å³, from the stress": 1.9}, "search": {"starts": 6, "of which ended in this form": 2, "next lowest ends, in r²SCAN": [{"eV higher, in the large cell": 0.13, "nearest atoms": {"Al": 4}, "shortest distance, Å": 1.88}, {"eV higher, in the small cell": 0.74, "nearest atoms": {"Al": 4}, "shortest distance, Å": 1.93}, {"eV higher, in the small cell": 0.8, "nearest atoms": {"Al": 4}, "shortest distance, Å": 1.86}]}, "doubts": ["Some of these results are doubtful; see the notes after them."], "notes_on_the_results": {"doubts": ["In r²SCAN it lies 0.2 eV above two separate defects, N between the sites and a vacancy on the Ca site, so it's probably only metastable against parting into those."]}}, {"defect": "N begun on the Al site 4d, with a host atom displaced", "the added resistivity in the dilute limit, in µΩ·cm per at.%, as a mean over directions": {"r²SCAN": 45.1, "PBEsol": 37.9, "RPBE": 41.4, "LAK": 46.9}, "the methods' range, as % of their mean": 21, "that resistivity along each axis, in r²SCAN": {"a": 25.2, "c": 84.9}, "that resistivity from the small cell, in r²SCAN": {"relaxed": 46.1, "with the host's atoms left on their sites": 50.2}, "the relaxed defect, in r²SCAN": {"nearest atoms' distances from it, Å (and those of their sites in the perfect crystal)": ["2 Al at 1.88 (2.17)", "1 Al at 1.95 (3.62)"], "largest move of a host atom, Å": 1.87, "distance from the site's middle, Å": 1.46, "swelling of the crystal at a fixed number of sites, Å³, from the stress": -16.3}, "search": {"starts": 10, "of which ended in this form": 1, "next lowest ends, in r²SCAN": [{"eV higher, in the large cell": 0.22, "nearest atoms": {"Al": 3}, "shortest distance, Å": 1.83}, {"eV higher, in the small cell": 0.38, "nearest atoms": {"Al": 2}, "shortest distance, Å": 1.82}, {"eV higher, in the small cell": 0.39, "nearest atoms": {"Al": 3}, "shortest distance, Å": 1.84}]}, "doubts": ["Some of these results are doubtful; see the notes after them."], "notes_on_the_results": {"doubts": ["A host atom has moved 1.87 Å from its site, so the name says only how the defect began, and the method is less reliable for it."]}}, {"defect": "N in a hole 3.6 Å from a vacancy on the Al site 4e", "the added resistivity in the dilute limit, in µΩ·cm per at.%, as a mean over directions": {"r²SCAN": 45.1, "PBEsol": 37.9, "RPBE": 41.4, "LAK": 46.9}, "the methods' range, as % of their mean": 21, "that resistivity along each axis, in r²SCAN": {"a": 25.2, "c": 84.9}, "that resistivity from the small cell, in r²SCAN": {"relaxed": 46.1}, "the relaxed defect, in r²SCAN": {"nearest atoms' distances from it, Å (and those of their sites in the perfect crystal)": ["2 Al at 1.88 (2.17)", "1 Al at 1.95 (1.46)"], "largest move of a host atom, Å": 0.78, "distance from the site's middle, Å": 3.62, "swelling of the crystal at a fixed number of sites, Å³, from the stress": -16.3}, "search": {"starts": 8, "of which ended in this form": 1, "next lowest ends, in r²SCAN": [{"eV higher, in the large cell": 0.22, "nearest atoms": {"Al": 3}, "shortest distance, Å": 1.83}, {"eV higher, in the large cell": 0.37, "nearest atoms": {"Al": 3}, "shortest distance, Å": 1.84}, {"eV higher, in the large cell": 0.55, "nearest atoms": {"Al": 3}, "shortest distance, Å": 1.9}]}, "doubts": ["Some of these results are doubtful; see the notes after them."], "notes_on_the_results": {"doubts": ["A host atom has moved 0.78 Å from its site, so the method is less reliable for it."]}}], "where it sits": {"about": "Each place's energy over the lowest one's, in eV, with any host atom that it replaces returned to the crystal. Vibrations are left out, and this doesn't say how much dissolves. The energies depend on the host's chemical potentials, and are given at the two outer bounds, where one of its own point defects costs nothing. A compound that forms a second phase first can stop an eV or more short of either. A functional is left out if those defects lack it, or if in it they would form by themselves. A place that is lowest at both bounds is lowest at any composition, and otherwise these don't settle it.", "at the bound that is rich in Al": {"between the sites": {"r²SCAN": 0.0, "PBEsol": 0.0, "RPBE": 0.0}, "beside a vacancy on the Ca site": {"r²SCAN": 0.21, "PBEsol": 0.35, "RPBE": 0.13}, "begun on the Al site 4d, with a host atom displaced": {"r²SCAN": 0.67, "PBEsol": 0.48, "RPBE": 0.55}, "in a hole 3.6 Å from a vacancy on the Al site 4e": {"r²SCAN": 0.67, "PBEsol": 0.48, "RPBE": 0.55}}, "at the bound that is rich in Ca": {"between the sites": {"r²SCAN": 0.05, "PBEsol": 0.04, "RPBE": 0.09}, "beside a vacancy on the Ca site": {"r²SCAN": 3.13, "PBEsol": 2.48, "RPBE": 2.79}, "begun on the Al site 4d, with a host atom displaced": {"r²SCAN": 0.0, "PBEsol": 0.0, "RPBE": 0.0}, "in a hole 3.6 Å from a vacancy on the Al site 4e": {"r²SCAN": 0.0, "PBEsol": 0.0, "RPBE": 0.0}}, "halfway between those": {"between the sites": {"r²SCAN": 0.0, "PBEsol": 0.0, "RPBE": 0.0}, "beside a vacancy on the Ca site": {"r²SCAN": 1.65, "PBEsol": 1.4, "RPBE": 1.41}, "begun on the Al site 4d, with a host atom displaced": {"r²SCAN": 0.31, "PBEsol": 0.22, "RPBE": 0.23}, "in a hole 3.6 Å from a vacancy on the Al site 4e": {"r²SCAN": 0.31, "PBEsol": 0.22, "RPBE": 0.23}}}, "series": ["The resistivity of N between the sites in conductors for wiring", "The resistivity of foreign atoms between the sites of Al4Ca", "The resistivity of N in place of an atom in conductors for wiring", "The resistivity of foreign atoms on the Ca site of Al4Ca", "The resistivity of foreign atoms on the Al site 4d of Al4Ca", "The resistivity of foreign atoms on the Al site 4e of Al4Ca"], "structures, in r²SCAN": {"crystal": {"primitive vectors, Å": [[-4.331, 0.0, 0.0], [0.0, 4.331, 0.0], [2.1655, -2.1655, -5.6017]], "atoms, Å": ["Ca 0 0 0", "Al -2.1655 0 -2.8009", "Al -2.1655 2.1655 -1.2737", "Al 0 0 -4.3281", "Al 0 2.1655 -2.8009"], "supercell, in primitive vectors": [[2, -1, -2], [-1, 2, -2], [1, 4, 2]]}, "N between the sites": {"place in the crystal, Å": [0.0, 2.165, -1.222], "nearest atoms, from there": ["N 0 0 0", "Al 0 0 -1.876", "Al -1.913 0 0.002", "Al 1.913 0 0.002", "Ca 0 -2.124 1.291", "Ca 0 2.124 1.291", "Al -2.23 0 2.566", "Al 2.23 0 2.566", "Al -2.198 -2.148 -1.618", "Al -2.198 2.148 -1.618", "Al 2.198 2.148 -1.618", "Al 2.198 -2.148 -1.618", "Al 0 -2.232 -3.143", "Al 0 2.232 -3.143", "Al 0 0 4.04", "Al -4.203 0 -1.547", "Al 4.203 0 -1.547", "Al 0 4.355 -1.582", "Al 0 -4.355 -1.582", "Al -2.157 4.304 -0.055", "Al -2.157 -4.304 -0.055", "Al 2.157 4.304 -0.055", "Al 2.157 -4.304 -0.055", "Ca -2.153 0 -4.391", "Ca 2.153 0 -4.391"]}, "N beside a vacancy on the Ca site": {"place in the crystal, Å": [0.0, 0.0, 0.0], "nearest atoms, from there": ["N 2.353 0 -1.305", "Al 2.02 -1.82 -1.162", "Al 2.02 1.82 -1.162", "Al -2.106 2.109 -1.273", "Al -2.106 -2.109 -1.273", "Al -2.115 -2.113 1.272", "Al -2.115 2.113 1.272", "Al 2.129 -2.199 1.368", "Al 2.129 2.199 1.368", "Al -2.139 0 2.838", "Al 2.14 0 2.849", "Al -2.169 0 -2.839", "Al -0.022 -2.155 2.869", "Al -0.022 2.155 2.869", "Al -0.005 2.178 -2.873", "Al -0.005 -2.178 -2.873", "Al 2.202 0 -3.149", "Ca 0.01 4.272 -0.003", "Ca 0.01 -4.272 -0.003", "Ca 4.282 0 0.097", "Ca -4.316 0 -0.003", "Al -0.002 0 4.396", "Al -0.038 0 -4.401", "Al 2.173 4.121 -2.753", "Al 2.173 -4.121 -2.753", "Al -2.147 4.292 -2.798", "Al -2.147 -4.292 -2.798"]}, "N begun on the Al site 4d, with a host atom displaced": {"place in the crystal, Å": [-2.165, 0.0, -2.801], "nearest atoms, from there": ["Al -0.661 0 -0.413", "N -0.12 0 1.458", "Al -0.032 1.882 1.479", "Al -0.032 -1.882 1.479", "Al 1.915 0 -1.449", "Al -2.185 -2.21 -0.128", "Al -2.185 2.21 -0.128", "Al 2.181 2.236 -0.032", "Al 2.181 -2.236 -0.032", "Ca 2.084 0 2.741", "Ca -0.011 -2.211 -2.796", "Ca -0.011 2.211 -2.796", "Ca -2.135 0 2.874", "Al -3.971 0 -0.194", "Al -0.02 4.228 0.009", "Al -0.02 -4.228 0.009", "Al 4.248 0 -0.049", "Al -2.14 0 -3.738", "Al 2.123 0 -4.028", "Al -0.006 -2.209 4.077", "Al -0.006 2.209 4.077", "Al -4.291 -2.091 1.483", "Al -4.291 2.091 1.483", "Al 4.33 -2.14 1.518", "Al 4.33 2.14 1.518", "Al 2.139 4.371 -1.551", "Al 2.139 -4.371 -1.551"]}, "N in a hole 3.6 Å from a vacancy on the Al site 4e": {"place of the site that lost its atom, Å": [-2.165, 2.165, -1.274], "nearest atoms, from there": ["Al 0 1.508 -1.114", "Al 0 0.028 2.21", "Al 0 -1.803 -1.334", "Al 2.21 -0.017 -1.4", "Al -2.21 -0.017 -1.4", "Ca 2.211 2.158 1.268", "Ca -2.211 2.158 1.268", "Ca 2.196 -2.16 1.306", "Ca -2.196 -2.16 1.306", "N 0 2.049 -2.985", "Al 0 4.084 -0.079", "Al 1.882 2.136 -3.007", "Al -1.882 2.136 -3.007", "Al 0 -4.174 -0.031", "Al 2.091 -2.123 -3.011", "Al -2.091 -2.123 -3.011", "Al -4.37 0.004 0.044", "Al 4.37 0.004 0.044", "Ca 0 0.033 -4.401", "Al 0 -2.05 4.002", "Al -2.06 0.01 4.003", "Al 2.06 0.01 4.003", "Al 0 2.084 4.011", "Al 0 4.292 2.5", "Al 0 -4.286 2.535", "Al 4.228 2.148 -1.537", "Al -4.228 2.148 -1.537", "Ca 0 4.253 -4.268"]}}, "run_times": ["r²SCAN relaxation of the perfect crystal in our DFT code (5 atoms): 16 s on 8 vCPUs (Intel Xeon).", "r²SCAN relaxations from several starts, without symmetry, in our DFT code, 6 runs (80 to 81 atoms): 235 to 2,481 s each on 16 vCPUs (AMD EPYC, Intel Xeon, Intel Xeon 6975P-C).", "r²SCAN search for lower electronic states in our DFT code, 4 runs (80 to 81 atoms): 148 to 374 s each on 16 vCPUs (AMD EPYC, Intel Xeon, Intel Xeon 6975P-C).", "PBEsol stresses of the perfect crystal, for its volume, in our DFT code (5 atoms): 29 s on 8 vCPUs (AMD EPYC).", "PBEsol search for lower electronic states in our DFT code, 4 runs (80 to 81 atoms): 124 to 325 s each on 16 vCPUs (AMD EPYC, Intel Xeon, Intel Xeon 6975P-C).", "RPBE stresses of the perfect crystal, for its volume, in our DFT code (5 atoms): 29 s on 8 vCPUs (AMD EPYC).", "RPBE search for lower electronic states in our DFT code, 4 runs (80 to 81 atoms): 159 to 306 s each on 16 vCPUs (AMD EPYC 9755, Intel Xeon).", "r²SCAN relaxation in our DFT code, 10 runs (180 to 181 atoms): 137 to 1,114 s each on 16 vCPUs (AMD EPYC, Intel Xeon, Intel Xeon 6975P-C).", "r²SCAN residual resistivity in our DFT code, 10 runs (80 to 181 atoms): 85 to 794 s each on 16 vCPUs (AMD EPYC, Intel Xeon 6975P-C, Intel Xeon Platinum 8488C).", "PBEsol residual resistivity in our DFT code, 4 runs (180 to 181 atoms): 201 to 389 s each on 16 vCPUs (AMD EPYC, AMD EPYC 9R45, Intel Xeon 6975P-C).", "RPBE residual resistivity in our DFT code, 4 runs (180 to 181 atoms): 364 to 503 s each on 16 vCPUs (AMD EPYC 9755, Intel Xeon, Intel Xeon 6975P-C).", "LAK stresses of the perfect crystal, for its volume, in our DFT code (5 atoms): 31 s on 8 vCPUs (AMD EPYC).", "LAK residual resistivity in our DFT code, 4 runs (180 to 181 atoms): 263 to 1,012 s each on 16 vCPUs (AMD EPYC, AMD EPYC 9755, Intel Xeon, Intel Xeon 6975P-C).", "r²SCAN single point on the perfect supercell in our DFT code, 2 runs (80 to 180 atoms): 20 to 35 s each on 16 vCPUs (AMD EPYC).", "PBEsol single point on the perfect supercell in our DFT code (180 atoms): 28 s on 16 vCPUs (AMD EPYC).", "RPBE single point on the perfect supercell in our DFT code (180 atoms): 30 s on 16 vCPUs (AMD EPYC).", "r²SCAN stresses of the perfect crystal, for its volume, in our DFT code (5 atoms): 29 s on 8 vCPUs (AMD EPYC)."]}